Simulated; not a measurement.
{"formula": "La5PdIn4", "space_group": "P4/mmm", "property": "orbital make-up of the electronic states", "method": {"name": "r²SCAN, with Löwdin's projections of the states", "program": "our DFT code", "known_error": "In our tests on 61 crystals, our DFT code and VASP agreed within 0.05 eV on a centre and 1 point on a share nine times in ten, but another choice of orbitals often changes a share by 10 to 60% of itself, and typically moves a centre by 0.1 eV, or by 0.3 for an early metal's d and 0.7 for a metal's p."}, "notes": ["Our DFT code projects the states on free atoms' orbitals, made orthogonal by Löwdin's method, and our own script averages over energy, so counts and shares are approximate.", "A shell's centre is the mean energy of the middle 80% of its filled states, over all its element's atoms, and its marks are the means around their 10% and 90% points. Its count includes its share of the bonds, so a formally empty shell has one too.", "Energies are from the Fermi level, and states are counted down to −12 eV, or −17 for La 5d, In 5s and In 5p. A shell may have gaps between its marks, so its centre is a mean and needn't be a level. Weight in a distant band can pull a mark far out, and the centre too.", "Densities of states are of both spins, and are converged to about 5%, except beside narrow peaks and in dips. Those at the Fermi level are averaged over about 0.1 eV, so beside a steep edge they take in its tail.", "The rest of the states lies in shells that aren't named, such as most elements' outer s, or in no orbital, as between the atoms. Most metals' empty p shells aren't projected on, so their neighbours' counts and shares take in part of that weight.", "The d shell of La is wide enough to take in part of the neighbours' states, so its weight in the filled states and at the Fermi level can be too high.", "The f shell of La is empty in the free atom, so its count is mixed in from other states, and its weight in the filled states and at the Fermi level depends much on the projection.", "These states are calculated without spin–orbit coupling, which would split In 5p."], "structure": {"cell": {"a": 3.702, "c": 21.559}, "sites": [["La", "1a", 0, 0, 0], ["La", "2g", 0, 0, 0.2083], ["La", "2g", 0, 0, 0.4175], ["Pd", "1d", 0.5, 0.5, 0.5], ["In", "2h", 0.5, 0.5, 0.104], ["In", "2h", 0.5, 0.5, 0.3118]], "relaxed_in": "r²SCAN", "starting_structure": "a calculated one from the Alexandria database"}, "values": {"filled_shells": {"La 5d": {"electrons_per_atom": 2.1, "centre_eV": -1.77, "lower_mark_eV": -5.0, "upper_mark_eV": -0.2}, "La 4f": {"electrons_per_atom": 0.1, "centre_eV": -1.24, "lower_mark_eV": -3.7, "upper_mark_eV": -0.2}, "Pd 4d": {"electrons_per_atom": 9.2, "centre_eV": -3.25, "lower_mark_eV": -3.7, "upper_mark_eV": -2.5}, "In 5s": {"electrons_per_atom": 1.2, "centre_eV": -5.28, "lower_mark_eV": -6.3, "upper_mark_eV": -3.2}, "In 5p": {"electrons_per_atom": 2.0, "centre_eV": -1.41, "lower_mark_eV": -3.9, "upper_mark_eV": -0.4}}, "states_at_the_fermi_level_per_eV_per_atom": 0.72, "mean_states_per_eV_per_atom_in_ranges_from_the_fermi_level": {"−1.5 to 0 eV": 0.77, "−0.3 to 0 eV": 0.77, "0 to 0.3 eV": 0.7, "0 to 1.5 eV": 1.01}, "shares_at_the_fermi_level_percent": {"La 5d": 61, "In 5p": 22, "La 4f": 7, "In 5s": 2, "Pd 4d": 2, "the rest": 6}, "states_at_the_fermi_level_per_eV_per_atom_of_its_element": {"La 5d": 0.89, "La 4f": 0.098, "Pd 4d": 0.14, "In 5s": 0.041, "In 5p": 0.4}}, "ground_state": {"method": "r²SCAN", "program": "our DFT code", "energy_above_hull_meV_per_atom": 48, "magnetic_order": "none"}, "notes_on_the_results": {"notes": ["Within 1.5 eV of the Fermi level the density of states, per eV and atom and averaged over about 0.1 eV, is highest (1.71) at the upper end of that range. Within 1.5 eV of the Fermi level it is lowest (0.59) at −1.10 eV."]}, "run_times": {"this_property": ["Our DFT code, r²SCAN single point with density of states (10 atoms, 300 k-points, 972-point k-mesh for the density of states): 26 s on 16 vCPUs (AMD EPYC)."]}}